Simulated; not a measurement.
{"formula": "Nb2Ir2GaSb", "space_group": "I-42d", "property": "point defect", "of": {"defect": "As on Sb's site"}, "method": {"name": "HSE06 supercell at one k-point, with the atoms held where r²SCAN left them after a search in PBEsol, and corrected for its size", "program": "VASP 6.6.1, with our DFT code for the band gap and the permittivities, and pydefect 0.10.1 for the correction"}, "notes": ["Charges from +2 to −2 were calculated, in a supercell of 60 atoms whose images lie 11.4 Å apart. There, at one mean-value k-point, away from Γ, VASP relaxed 15 defect structures with PBEsol, and then, with r²SCAN, the best at each charge that the defect held. A relaxation stops, often at its first step in the second functional, once it is predicted to gain under 4 meV more in the first or 8 meV in the second, and that gain is counted. One that runs out of steps may have up to 50 meV left. The size correction (after Kumagai and Oba) uses a static permittivity of 28, from our DFT code's perturbation theory with r²SCAN. That functional gives this crystal a direct gap of only 0.55 eV, so the permittivity is a rough one, from a coarse k-mesh that avoids the points of high symmetry.", "An electron that might trap itself beside it wasn't sought. Only the nearest neighbours are listed, so longer bonds may be left out.", "The remaining notes are on the crystal's structure and ground state.", "In an intermetallic compound, boride, carbide or silicide of a transition metal, the gap in r²SCAN can be too wide as well as too narrow."], "structure": {"cell": {"a": 6.107, "c": 12.198}, "sites": [["Nb", "8c", 0, 0, 0.2445], ["Ir", "8d", 0.2458, 0.25, 0.125], ["Ga", "4a", 0, 0, 0], ["Sb", "4b", 0, 0, 0.5]], "relaxed_in": "r²SCAN", "starting_structure": "a calculated one from the Open Quantum Materials Database"}, "values": {"host_band_gap_eV": 0.97, "stable_charges": [0], "transition_levels": []}, "ground_state": {"method": "r²SCAN", "program": "our DFT code", "energy_above_hull_meV_per_atom": 0, "magnetic_order": "none"}, "notes_on_the_results": {"notes": ["VASP then ran HSE06 on one of the defect's structures and on the perfect cell, with the atoms held. Those are the states that were stable in r²SCAN or might become so, and the hybrid hasn't tested any other charge. The valence-band top is the perfect cell's highest level, moved by r²SCAN's step from its k-point to the true top, and the gap of 1.0 eV is HSE06's by our DFT code. These values leave out spin–orbit coupling, which narrows the ground state's gap by 0.02 eV.", "The defect is neutral at every Fermi level, with no level found in the gap. No positive state was found to be stable in the gap. No negative state was found to be stable in the gap.", "Counting from the valence-band top, the study from r²SCAN's energies, in the same gap, has no level in the gap.", "At a charge of 0, it has 4 Ir at 2.60 Å and 6 Nb at 3.02 to 3.09 Å, where Sb had 4 Ir at 2.66 Å and 6 Nb at 3.05 to 3.12 Å."], "on_the_method": {"known_error": "This sort of defect wasn't checked systematically, but donors' levels deeper than 0.1 eV were 0.3 eV from measured ones on average, and anion vacancies' 0.5 eV."}}, "run_times": {"this_property": ["Our DFT code, r²SCAN single point (12 atoms, 36 k-points): 15 s on 4 vCPUs (Intel Xeon).", "Our DFT code, HSE06 single point with band energies (12 atoms, 75 k-points, bands at 4 k-points): 89 s on 16 vCPUs (AMD EPYC).", "Our DFT code, r²SCAN single point with band energies (12 atoms, 75 k-points, bands at 4 k-points): 15 s on 4 vCPUs (Intel Xeon).", "Our DFT code, r²SCAN DFPT permittivity and Born charges with their ground state (12 atoms, 32 k-points): 17 min on 4 vCPUs (Intel Xeon).", "Our DFT code, r²SCAN DFPT Γ-point phonons with their ground state (12 atoms, 32 k-points): 15 min on 16 vCPUs (Intel Xeon).", "pydefect, finite-size charge corrections, 12 runs: 2 s each on 4 vCPUs (AMD EPYC), summing to 24 s.", "Its runs, timed or not, include those on the perfect crystal, and the semilocal search for the defect's structures."]}}